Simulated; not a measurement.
{"material": "amorphous Si₅₅C₂₀H₁₈N₇ at 2.066 g/cm³", "family": "covalent amorphous films", "design": {"base": "Si", "second": "N", "second_percent": 7, "third": "C", "third_percent": 20, "fourth": "H", "fourth_percent": 18, "packing": 86}, "nominal_atomic_percent": {"C": 20.0, "H": 18.0, "N": 7.0, "Si": 55.0}, "method": "One cell of this glass, which learned potentials quenched from the melt and DFT then relaxed. One cell's values scatter about the glass's. Springs hindered gas molecules from forming while it was hot, and where there is Si they also hinder any O from bonding to C or H. The density is an input. So fast a quench leaves far more dangling bonds than a real film has, and the composition may really crystallise or unmix. VASP then calculated the cells in r²SCAN+rVV10 at one k-point, without spin. A cell counts as relaxed if no force is over 0.15 eV/Å. A learned potential proposes how the ions follow a strain or a field, and directions in which it slides are pinned. That can leave one cell's modulus a fifth too high. The moduli are Voigt's averages, an upper bound. Neighbours are counted within 0.4 Å of the sum of their covalent radii but not across four-membered rings, and their means are over the atoms other than hydrogen. The mean bond length averages each kind of bond's median, and leaves out bonds to hydrogen. The formation energy is from the elements' crystals and molecules, whose runs had their own cutoff and k-meshes, with no correction. The electrons' responses are plain r²SCAN's. The spectrum is of independent electrons on a finer mesh, with the empty bands raised by HSE06's shift. The index is at 633 nm, from ε∞ in a finite field, with that spectrum's dispersion. A defect's absorption can pull a cell's index below √ε∞.", "check_against_measurements": {"summary": "Against measurements on deposited films, at their measured densities, this method's mean error, and its root-mean-square error in a change, were: Young's modulus 15% high and 31% (9 cases, and 4 with no value); index 31% high and 76% (10 cases, and 7 with no value); dielectric constant κ 4% low and 23% (13 cases, and 1 with no value). Over amorphous materials of all sorts, they were 1% high and 2% for 50 bond lengths, and 1% high and 13% for 53 coordination numbers. The index did no better than predicting no change. No formation energy or thermal conductivity was compared.", "properties": {"Young's modulus": {"bar": "missed, with an error in a change of 31%, against a bar of 22% and 143% for predicting no change", "least_change_taken_as_resolved": "37%"}, "dielectric constant κ": {"bar": "missed, with an error in a change of 23%, against a bar of 15% and 40% for predicting no change", "least_change_taken_as_resolved": "27%"}, "mean bond length": {"bar": "missed, with an error in a change of 2.7% among films, against a bar of 2% and 22% for predicting no change", "least_change_taken_as_resolved": "4%"}, "mean coordination number": {"bar": "missed, with an error in a change of 13% (15% among films), against a bar of 10% and 69% for predicting no change", "least_change_taken_as_resolved": "17%"}}, "failed": {"refractive index": "an error in a change of 76%, against a bar of 3.5% and 18% for predicting no change"}}, "atoms_in_the_cell": {"C": 23, "H": 20, "N": 8, "Si": 62}, "density_g_per_cm3": 2.066, "youngs_modulus_gpa": 102.097, "mean_coordination": 3.849, "mean_bond_length_angstrom": 2.042, "formation_energy_ev_per_atom": 0.051, "pressure_gpa": -4.65, "bulk_modulus_gpa": 51.13, "shear_modulus_gpa": 43.736, "failures": [], "structure_from_the_learned_potential": {"cubic_cell_side_angstrom": 12.0, "positions_angstrom": {"C": [[7.027, 8.185, 6.855], [6.752, 3.25, 7.638], [2.312, 5.209, 4.858], [11.603, 6.892, 9.038], [2.124, 7.728, 7.026], [9.858, 4.504, 7.63], [9.711, 7.553, 6.721], [4.062, 2.951, 7.678], [1.701, 6.881, 2.088], [2.674, 2.546, 10.217], [0.758, 2.57, 0.637], [3.093, 4.464, 1.693], [4.795, 4.751, 10.04], [11.847, 3.826, 9.867], [8.635, 7.975, 9.697], [4.709, 5.835, 6.969], [9.147, 2.269, 9.865], [3.827, 7.065, 11.971], [0.304, 7.879, 4.61], [5.759, 1.859, 10.158], [9.209, 5.319, 10.513], [2.305, 5.206, 8.596], [4.797, 7.567, 9.038]], "H": [[8.312, 7.859, 1.39], [11.384, 4.929, 0.429], [11.518, 5.578, 3.237], [3.81, 0.421, 8.775], [7.152, 4.691, 3.275], [1.287, 9.114, 9.3], [10.231, 9.689, 5.036], [10.237, 4.235, 4.891], [4.737, 1.122, 0.562], [8.49, 7.66, 4.364], [8.884, 10.002, 7.836], [5.28, 0.981, 3.625], [11.142, 0.918, 11.241], [10.706, 7.565, 11.616], [7.732, 2.992, 4.827], [11.016, 7.632, 2.114], [6.794, 6.853, 3.942], [7.481, 0.66, 8.332], [5.523, 3.166, 2.24], [3.037, 1.784, 0.995]], "N": [[11.931, 5.717, 6.421], [5.323, 3.883, 5.082], [1.674, 5.186, 11.225], [4.406, 6.245, 3.739], [11.814, 9.424, 7.131], [7.728, 5.433, 5.758], [6.564, 6.593, 11.231], [7.172, 5.807, 8.441]], "Si": [[4.271, 5.296, 5.231], [2.509, 6.017, 0.609], [5.342, 9.373, 9.301], [5.557, 9.278, 2.432], [5.564, 0.498, 11.504], [8.12, 4.424, 11.874], [1.468, 9.376, 4.158], [2.702, 9.467, 6.188], [7.723, 0.484, 0.449], [0.021, 6.956, 2.971], [5.223, 4.351, 8.197], [2.172, 1.566, 4.12], [5.997, 6.92, 7.723], [5.904, 9.684, 6.891], [2.045, 1.581, 11.641], [5.75, 7.045, 2.921], [10.246, 0.664, 9.818], [0.44, 0.163, 8.958], [0.77, 10.91, 6.807], [1.441, 3.529, 5.37], [0.312, 4.068, 11.667], [0.736, 5.476, 9.498], [4.931, 4.066, 1.212], [7.59, 9.153, 1.109], [8.172, 7.139, 5.702], [7.307, 1.979, 9.002], [6.522, 5.858, 0.906], [9.158, 10.885, 1.309], [11.302, 11.626, 2.115], [1.05, 2.462, 9.108], [2.175, 2.815, 1.913], [4.112, 1.823, 9.175], [4.736, 10.35, 5.008], [11.152, 4.183, 6.062], [2.998, 4.376, 10.138], [9.014, 2.317, 11.842], [4.131, 10.556, 10.965], [0.649, 10.246, 0.75], [11.149, 1.58, 0.769], [5.319, 2.603, 6.33], [2.302, 3.563, 7.502], [2.042, 8.777, 1.939], [1.781, 11.341, 10.98], [7.766, 6.344, 9.968], [3.997, 8.792, 0.657], [4.931, 6.563, 10.619], [10.692, 6.223, 7.503], [10.009, 3.917, 9.431], [7.553, 9.253, 10.621], [1.241, 6.618, 5.703], [2.85, 5.729, 3.125], [10.167, 7.044, 10.339], [5.821, 3.545, 11.102], [0.695, 8.333, 8.192], [8.621, 8.541, 7.905], [6.99, 4.265, 4.668], [4.468, 0.782, 4.863], [8.935, 11.106, 10.942], [10.962, 8.643, 5.793], [3.371, 6.693, 7.957], [7.976, 4.661, 7.322], [0.568, 11.631, 4.339]]}}, "structure_relaxed_by_dft": {"cubic_cell_side_angstrom": 12.0, "positions_angstrom": {"C": [[7.056, 8.181, 6.855], [6.727, 3.236, 7.603], [2.327, 5.231, 4.853], [11.581, 6.872, 9.042], [2.094, 7.767, 7.067], [9.86, 4.487, 7.6], [9.716, 7.523, 6.695], [4.048, 2.952, 7.667], [1.715, 6.909, 2.087], [2.673, 2.555, 10.221], [0.733, 2.564, 0.625], [3.088, 4.462, 1.668], [4.79, 4.752, 10.035], [11.836, 3.816, 9.866], [8.646, 7.955, 9.681], [4.693, 5.843, 6.955], [9.114, 2.27, 9.829], [3.841, 7.064, 11.966], [0.322, 7.91, 4.611], [5.747, 1.841, 10.146], [9.212, 5.299, 10.501], [2.292, 5.205, 8.582], [4.802, 7.557, 9.033]], "H": [[8.402, 7.761, 1.295], [11.363, 4.941, 0.424], [11.554, 5.592, 3.285], [3.756, 0.422, 8.777], [7.149, 4.716, 3.244], [1.214, 9.117, 9.358], [10.21, 9.669, 5.024], [10.224, 4.189, 4.848], [4.665, 1.137, 0.529], [8.508, 7.64, 4.329], [8.92, 9.982, 7.833], [5.276, 0.911, 3.616], [11.204, 0.819, 11.233], [10.714, 7.558, 11.642], [7.723, 2.98, 4.791], [11.014, 7.629, 2.119], [6.815, 6.892, 3.917], [7.472, 0.643, 8.286], [5.509, 3.137, 2.238], [3.06, 1.767, 1.003]], "N": [[11.93, 5.722, 6.399], [5.323, 3.892, 5.067], [1.661, 5.199, 11.214], [4.431, 6.255, 3.716], [11.729, 9.405, 7.171], [7.719, 5.423, 5.736], [6.581, 6.576, 11.223], [7.154, 5.775, 8.43]], "Si": [[4.281, 5.309, 5.217], [2.503, 6.041, 0.599], [5.376, 9.363, 9.301], [5.65, 9.314, 2.343], [5.543, 0.486, 11.517], [8.102, 4.406, 11.863], [1.509, 9.423, 4.175], [2.62, 9.584, 6.322], [7.67, 0.458, 0.519], [0.042, 6.973, 2.97], [5.213, 4.361, 8.186], [2.164, 1.558, 4.104], [6.0, 6.922, 7.701], [6.139, 9.848, 6.972], [2.067, 1.592, 11.663], [5.774, 7.072, 2.892], [10.186, 0.66, 9.833], [0.424, 0.164, 9.028], [0.655, 10.911, 6.871], [1.458, 3.547, 5.363], [0.297, 4.078, 11.663], [0.727, 5.47, 9.491], [4.938, 4.056, 1.213], [7.646, 9.043, 1.052], [8.172, 7.134, 5.677], [7.283, 1.958, 8.973], [6.513, 5.854, 0.908], [9.16, 10.83, 1.295], [11.324, 11.564, 2.034], [1.041, 2.459, 9.12], [2.15, 2.82, 1.911], [4.103, 1.818, 9.165], [4.653, 10.309, 5.217], [11.157, 4.199, 6.013], [2.996, 4.386, 10.13], [8.962, 2.277, 11.826], [4.149, 10.534, 10.983], [0.552, 10.098, 0.651], [11.134, 1.529, 0.708], [5.29, 2.597, 6.302], [2.292, 3.577, 7.507], [2.089, 8.829, 1.95], [1.803, 11.332, 11.068], [7.774, 6.324, 9.949], [4.057, 8.791, 0.68], [4.935, 6.564, 10.612], [10.69, 6.203, 7.497], [9.999, 3.913, 9.412], [7.571, 9.233, 10.614], [1.25, 6.642, 5.713], [2.864, 5.748, 3.109], [10.167, 7.036, 10.366], [5.798, 3.531, 11.095], [0.645, 8.332, 8.233], [8.649, 8.515, 7.891], [6.987, 4.264, 4.634], [4.464, 0.746, 4.865], [8.904, 11.104, 10.97], [10.952, 8.632, 5.789], [3.368, 6.714, 7.959], [7.968, 4.645, 7.292], [0.512, 11.641, 4.288]]}}, "run_times": ["melt and quenches on learned NEPs in LAMMPS, and an anneal on PET-MAD-S 1.6, 6 runs (111 to 113 atoms): 5,145 to 5,403 s each on 4 vCPUs (AMD EPYC).", "r²SCAN+rVV10 relaxation in VASP, 6 runs (111 to 113 atoms): 563 to 923 s each on 16 vCPUs (AMD EPYC, Intel Xeon).", "r²SCAN response to a field in VASP, 4 runs (111 to 113 atoms): 1,235 to 2,557 s each on 16 vCPUs (AMD EPYC, Intel Xeon).", "r²SCAN+rVV10 force constants in VASP, 4 runs (111 to 113 atoms): 581 to 975 s each on 16 vCPUs (AMD EPYC, Intel Xeon).", "r²SCAN+rVV10 elastic constants in VASP, 6 runs (111 to 113 atoms): 910 to 1,923 s each on 16 vCPUs (AMD EPYC, Intel Xeon).", "HSE06 levels in VASP, 4 runs (111 to 113 atoms): 91 to 169 s each on 16 vCPUs (AMD EPYC).", "r²SCAN optical spectrum in VASP, 4 runs (111 to 113 atoms): 462 to 964 s each on 16 vCPUs (AMD EPYC, Intel Xeon).", "r²SCAN response to a field in VASP (again, by damped steps, as the Born charges had missed their sum rule) (111 atoms): 11,716 s on 16 vCPUs (AMD EPYC)."]}